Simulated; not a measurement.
{"formula": "Ca3Ag7Ga4", "space_group": "C2/m", "property": "electric field gradients and quadrupole couplings", "method": {"name": "r²SCAN", "program": "dft", "known_error": "In our tests on 74 crystals, 83 quadrupole couplings of various elements lay typically 10% from the measured ones, and within 25% four times in five, though small ones can be far off."}, "notes": ["The gradients are for atoms at rest. Vzz is the tensor's principal value of largest size. A coupling is the size of eQVzz/h, for the isotope's tabulated quadrupole moment Q (Stone, IAEA, INDC(NDS)-0833, 2021). A site's number counts its element's sites in the structure's order."], "caution": "Some of these results are doubtful; see the notes after them.", "values": {"sites": {"Ca1": {"Vzz_1e21_V_per_m2": 1.55, "asymmetry": 0.37, "isotope": "43Ca", "quadrupole_coupling_size_MHz": 1.53, "highest_NQR_line_MHz": 0.323}, "Ca2": {"Vzz_1e21_V_per_m2": -0.91, "asymmetry": 0.34, "isotope": "43Ca", "quadrupole_coupling_size_MHz": 0.895, "highest_NQR_line_MHz": 0.189}, "Ag1": {"Vzz_1e21_V_per_m2": -3.48, "asymmetry": 0.26}, "Ag2": {"Vzz_1e21_V_per_m2": 9.48, "asymmetry": 0.48}, "Ag3": {"Vzz_1e21_V_per_m2": -4.05, "asymmetry": 0.34}, "Ag4": {"Vzz_1e21_V_per_m2": 7.3, "asymmetry": 0.41}, "Ga1": {"Vzz_1e21_V_per_m2": 3.8, "asymmetry": 0.32, "Vzz_axis": "at 82° to its shortest bond (to Ag)", "isotope": "69Ga", "quadrupole_coupling_size_MHz": 15.7, "highest_NQR_line_MHz": 7.99}, "Ga2": {"Vzz_1e21_V_per_m2": 5.28, "asymmetry": 0.82, "Vzz_axis": "along a", "isotope": "69Ga", "quadrupole_coupling_size_MHz": 21.8, "highest_NQR_line_MHz": 12.1}}}, "structure": {"cell": {"a": 16.33, "b": 4.51, "c": 9.267, "beta": 123.84}, "sites": [["Ca", "2a", 0, 0, 0], ["Ca", "4i", 0.3065, 0, 0.3064], ["Ag", "2c", 0, 0, 0.5], ["Ag", "4i", 0.1349, 0, 0.8621], ["Ag", "4i", 0.3226, 0, 0.6836], ["Ag", "4i", 0.4992, 0, 0.2905], ["Ga", "4i", 0.1269, 0, 0.4072], ["Ga", "4i", 0.3281, 0, 0.9715]], "relaxed_in": "r²SCAN", "starting_structure": "a calculated one from the Alexandria database"}, "ground_state": {"method": "r²SCAN", "program": "dft", "energy_above_hull_meV_per_atom": 34, "magnetic_order": "none"}, "notes_on_the_results": {"notes": ["By Löwdin's projections, Ga1's p orbital along the axis of Vzz holds 0.87 electrons, and the two across it 0.94 each on average; Ga2's p orbital along the axis of Vzz holds 0.81 electrons, and the two across it 0.94 each on average. These counts move charge from anions to cations, so they compare only between sites with like neighbours, and to about 0.03 electron. In our tests an imbalance of under 0.2 electron followed the gradient poorly.", "At Ca1, Ca2, Ag1, Ag2, Ag3 and Ag4, a coarser mesh of k-points may change the gradient by up to a quarter, or by 0.04 × 10²¹ V/m² where it is small.", "Where the asymmetry is near 1, Vzz's sign and axis say little."]}, "run_times": {"this_property": ["r²SCAN single point with electric field gradients, 2 runs (14 atoms): 15 s (324 k-points) and 29 s (675 k-points) on 16 vCPUs (AMD EPYC).", "r²SCAN single point (14 atoms, 324 k-points): 23 s on 16 vCPUs (AMD EPYC).", "Together these used 18 vCPU-minutes."]}}